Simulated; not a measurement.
{"formula": "MnAl2Ge", "space_group": "Cmcm", "property": "altermagnetism and spin splitting", "method": {"name": "r²SCAN", "program": "dft", "known_error": "Its classing of a given order agreed with a second analysis for all 137 antiferromagnets in our tests, so it is as sure as the calculated order and structure."}, "notes": ["The remaining notes are on the crystal's structure and ground state.", "r²SCAN can give a metal moments that are too large, or that the real one lacks, and can choose the wrong order."], "structure": {"cell": {"a": 3.82, "b": 7.846, "c": 7.956}, "sites": [["Mn", "4c", 0, 0.1894, 0.25], ["Al", "8f", 0, 0.1591, 0.5745], ["Ge", "4c", 0, 0.4997, 0.25]], "relaxed_in": "r²SCAN", "starting_structure": "a calculated one from the Alexandria database"}, "values": {"is_altermagnet": false, "largest_spin_moment_within_a_sphere_μB": 1.91}, "ground_state": {"method": "r²SCAN", "program": "dft", "energy_above_hull_meV_per_atom": 103, "magnetic_order": "antiferromagnetic"}, "notes_on_the_results": {"notes": ["In the calculated order, spins are parallel out to 3.82 Å, and opposed in all of the Mn–Mn pairs at 4.36 Å and in none at 4.51 Å. The real crystal's pattern can be another.", "It isn't an altermagnet, since a translation takes one spin's atoms to the other's, which makes the two spins' bands the same at every k-point. None of the orders that were searched is one."]}}